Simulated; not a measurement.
{"formula": "YbAuGaAl2", "space_group": "I4mm", "property": "Bader charges", "method": {"name": "r²SCAN, with Bader's analysis of the density", "program": "our DFT code", "known_error": "In our tests on over 100 crystals, our DFT code's and VASP's mean charges of an element differed by 0.01 e in the median, and by about 0.3 e at most, in perchlorates, where our DFT code's match a calculation with all the electrons."}, "notes": ["A Bader charge is not an oxidation state: in a salt it's usually smaller, and in an alloy it also counts how the atoms share the space.", "Our own script averages the atoms' charges, and gives any maximum of the density on a bond between two like atoms of a non-metal or metalloid to those atoms.", "Electrons between the atoms, as in an electride, count as an atom's unless the density has a maximum there.", "The values leave out spin–orbit coupling.", "The remaining notes are on the crystal's structure and ground state.", "r²SCAN binds trivalent Yb too weakly, by about 0.6 eV for each Yb atom beyond its usual error, and divalent YbCl₂ by 0.4, in our tests against measurement. It also puts Yb's filled 4f levels too high, which narrows the gap of a compound of divalent Yb or closes it."], "caution": "The crystal's structure or ground state is in some doubt; see the notes after the results.", "structure": {"cell": {"a": 4.117, "c": 11.371}, "sites": [["Yb", "2a", 0, 0, 0], ["Au", "2a", 0, 0, 0.3802], ["Ga", "2a", 0, 0, 0.6029], ["Al", "4b", 0, 0.5, 0.2447]], "relaxed_in": "r²SCAN", "starting_structure": "a calculated one from the Open Quantum Materials Database"}, "values": {"mean_charges_e": {"Yb": 1.46, "Au": -2.65, "Ga": -1.7, "Al": 1.44}, "mean_basin_volumes_Å3": {"Yb": 16.8, "Au": 33.1, "Ga": 26.3, "Al": 10.1}}, "ground_state": {"method": "r²SCAN", "program": "our DFT code", "energy_above_hull_meV_per_atom": 0, "magnetic_order": "none"}, "notes_on_the_results": {"notes": ["The remaining notes are on the crystal's structure and ground state.", "Spin–orbit coupling takes the ground state's density of states at the Fermi level from 0.50 to 1.21 per eV per atom. So large a change may come from a sharp peak, and is then unreliable."]}, "run_times": {"this_property": ["Our DFT code, r²SCAN single point with Bader charges (5 atoms, 864 k-points): 19 s on 4 vCPUs (AMD EPYC)."]}}